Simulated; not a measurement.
{"formula": "CCl4", "space_group": "P2_1/c", "property": "effective masses", "method": {"name": "r²SCAN+rVV10 without spin–orbit coupling or phonons, as the bare bands' conductivity masses, averaged over each edge's carriers at 300 K", "program": "The DFT code and BoltzTraP2 26.3.1"}, "notes": ["A carrier's mass is the harmonic mean over directions.", "The distance to the next band is the least at one k-point, among the states within 0.1 eV of the edge.", "Coordinates of k are in the reciprocal axes of the conventional cell.", "The remaining notes are on the crystal's structure and ground state.", "In a crystal of molecules, the gap in r²SCAN+rVV10 was typically 35 to 45% narrower than by G₀W₀ in our tests."], "values": {"electron_mass_mₑ": 6.4, "electron_masses_by_direction_mₑ": {"along b": 3.2, "at 15° from [101]": 10, "at 14° from [10−1]": 15}, "electron_density_of_states_mass_mₑ": 12, "effective_density_of_conduction_states_at_300_K_per_cm3": 9.8e+20, "conduction_bottom_at": "near k = (0.06, 0.37, −0.04)", "distance_to_the_next_conduction_band_eV": 0.0, "hole_mass_mₑ": 4.4, "hole_masses_by_direction_mₑ": {"at 3° from the normal to the ab plane": 3.3, "at 3° from a": 4.4, "along b": 6.7}, "hole_density_of_states_mass_mₑ": 4.2, "effective_density_of_valence_states_at_300_K_per_cm3": 2.1e+20, "valence_top_at": "zone-boundary point k = (0.5, 0, 0)", "distance_to_the_next_valence_band_eV": 0.0}, "structure": {"cell": {"a": 9.157, "b": 5.819, "c": 9.297, "beta": 104.15}, "sites": [["C", "4e", 0.2491, 0.0664, 0.1559], ["Cl", "4e", 0.0946, 0.5733, 0.7021], ["Cl", "4e", 0.2014, 0.1423, 0.6111], ["Cl", "4e", 0.2917, 0.5722, 0.5016], ["Cl", "4e", 0.4083, 0.0535, 0.309]], "relaxed_in": "r²SCAN+rVV10", "starting_structure": "a calculated one from the Materials Cloud three-dimensional crystals database, as copied in the data set Massive Atomic Diversity"}, "ground_state": {"method": "r²SCAN+rVV10", "program": "dft", "energy_above_hull_meV_per_atom": 0, "magnetic_order": "none"}, "notes_on_the_results": {"on_the_method": {"known_error": "We have no test on crystals of molecules or on bands as narrow as its electrons' and holes', whose masses depend strongly on the functional, and whose real carriers often hop as small polarons."}}, "run_times": {"this_property": ["r²SCAN+rVV10 single point with band energies, 6 runs (20 atoms, 24 k-points): from 7 s (bands at 39 k-points) to 37 s (bands at 320 k-points) on 16 vCPUs, summing to 1.8 min.", "r²SCAN+rVV10 single point with band energies (20 atoms, 24 k-points, bands at 1 k-point): 8 s on 4 vCPUs (AMD EPYC).", "BoltzTraP2, band interpolation and Boltzmann transport (20 atoms, 16 bands, 552 irreducible k-points): 23 s on 4 vCPUs (Intel Xeon).", "Together these used 30 vCPU-minutes."]}}